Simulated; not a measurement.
{"property": "core-level binding energies and their shifts (XPS)", "surface": "Mo(110), with half a layer of O in threefold hollows (2×1)", "species": "Si(OEt)4 (tetraethoxysilane), after a reaction on the surface. It is split into C6H15O3Si (bonded to the surface's Mo and O) and C2H5O (bonded to the surface's Mo). Within the adsorbate 1 Si–O bond opened. Within the slab 1 Mo–O bond opened.", "structure_from": "r²SCAN+rVV10 in our DFT code relaxed it, after a search with a learned potential. That search was for the whole adsorbate and met this product on the way, so other products may lie lower, and the barrier to it wasn't calculated. In that functional it lies at -2.77 eV from the clean slab and the free adsorbate.", "series": ["Core levels of the products of the adsorption of the compounds SiX4 on Mo(110), with half a layer of O in threefold hollows (2×1), changing the ligands", "Core levels of the products of the adsorption of Si(OEt)4 on metals with adsorbed O, changing the metal, with its usual cover of O", "Core levels of the products of the adsorption of Si(OEt)4 on the metals, nitrides and oxides that meet in selective deposition, changing the surface"], "slab": "The slab was cut from the bulk crystal, with 4 atomic layers. The lowest 2 are held at the bulk's places. Here its cell has 64 Mo, 12 O, Si, 8 C and 20 H in all, on 1.12 nm², which makes 0.89 of the added species per nm². The pattern of O is borrowed from W(110).", "definition": "A binding energy is the energy that takes one electron out of that atom's core shell, with the other electrons relaxed and the nuclei held, as in the main line of an X-ray photoelectron spectrum (XPS). It counts from the Fermi level. For a shift from a gas, the clean face's work function is added. A shift is this line less the other, so that a positive one is a higher binding energy. Its initial-state part is the change in the depth of the shell's Kohn–Sham level without a hole, and its final-state part is the rest, which is negative where the hole is better screened. Satellites, multiplets and vibrations are left out.", "method": "Plane-wave PAW DFT in VASP 6.6.1, in r²SCAN, RPBE and PBEsol, all on that one structure, with a cutoff of 450 eV, real-space projectors, Gaussian smearing of 0.15 eV, a Γ-centred 3×3 mesh, and the Coulomb kernel cut off across the vacuum. The PAW files are Mo_sv, O, Si_GW, C and H. Each energy is the difference of two self-consistent total energies, with and without the hole (ΔSCF). The hole is spherical and has no spin, and the rest of the core is frozen. The runs have no spin. The electron goes to the Fermi level. Our own classical correction, for a charge and its mirror image with the calculated dipole, takes out the repulsion of the hole's periodic images. Charges are Bader's, from critic2, and count the hole's own. They're only a rough guide to a shift, since a hole makes its atom's basin swell, and the border between two atoms of one element moves easily. So a species' gain of Bader electrons overstates what the hole draws from the slab, most of all where its atom is bonded to the surface. A bond here is a distance within about 0.4 Å of the sum of two covalent radii. For H that is 0.3 Å, so a line's fragment may be named without an H that bridges to the surface.", "scale": "The calculation gives only differences, so each functional is made to match one measured line of each element, which no shift depends on: Si 2p3/2 at 107.1 eV in SiH4 gas (our estimate from the 107.3 eV that Ozaki et al., 2016 give for Si 2p, which we take for the doublet's centre); O 1s at 539.9 eV in H2O gas (as given by Ozaki et al., 2016); C 1s at 290.84 eV in CH4 gas (as given by Wang and Chong, 2025); Mo 3d5/2 at 227.9 eV from the Fermi level in molybdenum (as given by the X-Ray Data Booklet).", "known_errors": "Our lab check was on faces of metals, clean and with atoms or small molecules. r²SCAN missed 19 measured shifts of the substrate's own top atoms by 0.07 eV on average, or 20% of their mean size (RPBE by 0.06 eV and PBEsol by 0.06 eV), and by 0.1 at most, and had the right sign in 15 of the 15 of 0.2 eV or more. It missed 34 binding energies by 0.20 eV on average, or 0.05% (RPBE by 0.26 eV and PBEsol by 0.27 eV), and by 0.7 at most. In a change of those from one species or surface to another it missed by 0.29 eV, or 23% of the changes' mean size. That met our own marks. It had no case like this one, with such a species on this sort of substrate, so these values' errors may be larger. On the molecules by which we chose the PAW files, r²SCAN's shifts differed on average from those of all-electron PySCF, whose whole core relaxes, by 0.18 eV for Si (7%; 6 molecules; 0.11 eV in the final-state part alone), 0.03 eV for O (2%; 8 molecules; 0.05 eV in the final-state part alone), 0.05 eV for C (1%; 10 molecules; 0.03 eV in the final-state part alone) and 0.17 eV for Mo (3%; 4 molecules; 0.04 eV in the final-state part alone). In tests on Al, Cu or Ru, a line moved by 0.02 eV on average and 0.07 at most with the holes twice as far apart, at the same coverage (6 holes, in PBEsol); by 0.01 eV on average and 0.02 at most with a finer k-mesh (6 holes, in PBEsol); by 0.04 eV on average and 0.14 at most with a cutoff of 600 eV and exact projectors (6 holes, in r²SCAN). At the top of a tall species the holes' distance moved one by 0.11 eV. No thicker slab of a metal was tested. No shift of a surface species from a free molecule was checked against measurements, and such a one also has the error of the face's vacuum level. The lines are for this coverage, and include the field of the species in the other cells. In three PBEsol tests outside metals, a quarter of the coverage moved a line by 0.14 to 0.37 eV, or 14 to 27% of the species' change to the vacuum level. A line also depends on its structure: bonds 0.02 Å shorter moved one molecule's Hf 4f by 0.22 eV.", "substrate": {"about": "Its own lines are of a hole in a supercell of 64 atoms of the bulk crystal, at the slab's calculated lattice. The scales' crystals have lattices of their own, so even a pure metal's line can differ a little from the one that sets its scale.", "binding_energy_eV": {"Mo 3d5/2": {"r²SCAN": 227.9, "RPBE": 227.9, "PBEsol": 227.9}}, "clean_face's_work_function_eV": {"r²SCAN": 5.09, "RPBE": 4.9, "PBEsol": 5.16}, "work_function_with_the_species_in_r²SCAN_eV": 3.9}, "lines": [{"line": "Si 2p3/2", "atom": "Si1", "which_is": "Si in C6H15O3Si, bonded to 3 O, and to O of the surface", "atoms_like_it_with_itself": 1, "bond_lengths_ang": {"O": [1.61, 1.61, 1.67], "surface O": [1.62]}, "height_over_the_clean_face's_outermost_heavy_atom_ang": 1.8, "binding_energy_eV": {"r²SCAN": 102.55, "RPBE": 102.46, "PBEsol": 102.37}, "shifts": [{"from": "free Si(OEt)4's Si bonded to 4 O", "eV": {"r²SCAN": 0.14, "RPBE": 0.06, "PBEsol": 0.17}, "initial-state_part_in_r²SCAN_eV": 1.92, "final-state_part_in_r²SCAN_eV": -1.78}], "in_r²SCAN": {"bader_charge_without_and_with_the_hole_e": [3.19, 3.39], "species'_gain_of_bader_electrons_with_the_hole": 0.47, "correction_for_the_hole's_images_already_included_eV": -0.08}}, {"line": "O 1s", "atom": "O2", "which_is": "O in C2H5O, bonded to C, and to 3 Mo of the surface", "atoms_like_it_with_itself": 1, "bond_lengths_ang": {"C": [1.45], "surface Mo": [2.11, 2.17, 2.22]}, "height_over_the_clean_face's_outermost_heavy_atom_ang": 0.2, "binding_energy_eV": {"r²SCAN": 531.9, "RPBE": 531.93, "PBEsol": 532.13}, "shifts": [{"from": "free Si(OEt)4's O bonded to C and Si", "eV": {"r²SCAN": -0.57, "RPBE": -0.6, "PBEsol": -0.37}, "initial-state_part_in_r²SCAN_eV": 2.8, "final-state_part_in_r²SCAN_eV": -3.37}], "in_r²SCAN": {"bader_charge_without_and_with_the_hole_e": [-1.15, -0.74], "species'_gain_of_bader_electrons_with_the_hole": 0.5, "correction_for_the_hole's_images_already_included_eV": -0.01}}, {"line": "C 1s", "atom": "C3", "which_is": "C in C2H5O, bonded to 2 H, O and C", "atoms_like_it_with_itself": 1, "bond_lengths_ang": {"H": [1.09, 1.09], "O": [1.45], "C": [1.51]}, "height_over_the_clean_face's_outermost_heavy_atom_ang": 1.7, "binding_energy_eV": {"r²SCAN": 286.15, "RPBE": 286.11, "PBEsol": 286.1}, "shifts": [{"from": "free Si(OEt)4's C bonded to 2 H, O and C", "eV": {"r²SCAN": -0.76, "RPBE": -0.86, "PBEsol": -0.73}, "initial-state_part_in_r²SCAN_eV": 1.48, "final-state_part_in_r²SCAN_eV": -2.24}], "in_r²SCAN": {"bader_charge_without_and_with_the_hole_e": [0.41, -0.65], "species'_gain_of_bader_electrons_with_the_hole": 0.45, "correction_for_the_hole's_images_already_included_eV": -0.04}}, {"line": "O 1s", "atom": "O4", "which_is": "O in C6H15O3Si, bonded to C and Si, and to Mo of the surface", "atoms_like_it_with_itself": 1, "bond_lengths_ang": {"C": [1.46], "Si": [1.67], "surface Mo": [2.35]}, "height_over_the_clean_face's_outermost_heavy_atom_ang": 1.2, "binding_energy_eV": {"r²SCAN": 532.74, "RPBE": 532.69, "PBEsol": 532.79}, "shifts": [{"from": "free Si(OEt)4's O bonded to C and Si", "eV": {"r²SCAN": 0.27, "RPBE": 0.16, "PBEsol": 0.28}, "initial-state_part_in_r²SCAN_eV": 2.57, "final-state_part_in_r²SCAN_eV": -2.3}], "in_r²SCAN": {"bader_charge_without_and_with_the_hole_e": [-1.38, -0.82], "species'_gain_of_bader_electrons_with_the_hole": 0.32, "correction_for_the_hole's_images_already_included_eV": -0.05}}, {"line": "O 1s", "atom": "O5", "which_is": "O in C6H15O3Si, bonded to C and Si", "atoms_like_it_with_itself": 2, "bond_lengths_ang": {"C": [1.43], "Si": [1.61]}, "height_over_the_clean_face's_outermost_heavy_atom_ang": 2.9, "doubt": "With a hole in every cell the work function is under 2 eV, so the species probably draws too many electrons. In one such test, putting the holes twice as far apart cut those by 30%, and the line by 0.11 eV.", "binding_energy_eV": {"r²SCAN": 532.56, "RPBE": 532.56, "PBEsol": 532.62}, "shifts": [{"from": "free Si(OEt)4's O bonded to C and Si", "eV": {"r²SCAN": 0.1, "RPBE": 0.03, "PBEsol": 0.11}, "initial-state_part_in_r²SCAN_eV": 1.57, "final-state_part_in_r²SCAN_eV": -1.47}], "in_r²SCAN": {"bader_charge_without_and_with_the_hole_e": [-1.4, -0.79], "species'_gain_of_bader_electrons_with_the_hole": 0.31, "correction_for_the_hole's_images_already_included_eV": -0.15}}, {"line": "C 1s", "atom": "C6", "which_is": "C in C2H5O, bonded to 3 H and C", "atoms_like_it_with_itself": 1, "bond_lengths_ang": {"H": [1.09, 1.09, 1.09], "C": [1.51]}, "height_over_the_clean_face's_outermost_heavy_atom_ang": 2.3, "binding_energy_eV": {"r²SCAN": 284.93, "RPBE": 285.0, "PBEsol": 284.9}, "shifts": [{"from": "free Si(OEt)4's C bonded to 3 H and C", "eV": {"r²SCAN": -0.41, "RPBE": -0.48, "PBEsol": -0.39}, "initial-state_part_in_r²SCAN_eV": 1.36, "final-state_part_in_r²SCAN_eV": -1.77}], "in_r²SCAN": {"bader_charge_without_and_with_the_hole_e": [0.0, -1.16], "species'_gain_of_bader_electrons_with_the_hole": 0.34, "correction_for_the_hole's_images_already_included_eV": -0.1}}, {"line": "C 1s", "atom": "C7", "which_is": "C in C6H15O3Si, bonded to 2 H, O and C", "atoms_like_it_with_itself": 3, "bond_lengths_ang": {"H": [1.09, 1.1], "O": [1.43], "C": [1.51]}, "height_over_the_clean_face's_outermost_heavy_atom_ang": 2.7, "doubt": "With a hole in every cell the work function is under 2 eV, so the species probably draws too many electrons. In one such test, putting the holes twice as far apart cut those by 30%, and the line by 0.11 eV.", "binding_energy_eV": {"r²SCAN": 286.73, "RPBE": 286.74, "PBEsol": 286.65}, "shifts": [{"from": "free Si(OEt)4's C bonded to 2 H, O and C", "eV": {"r²SCAN": -0.18, "RPBE": -0.24, "PBEsol": -0.18}, "initial-state_part_in_r²SCAN_eV": 1.4, "final-state_part_in_r²SCAN_eV": -1.58}], "in_r²SCAN": {"bader_charge_without_and_with_the_hole_e": [0.5, -0.56], "species'_gain_of_bader_electrons_with_the_hole": 0.31, "range_of_the_like_atoms'_initial-state_shifts_from_this_one_eV": [-0.06, 0.33], "correction_for_the_hole's_images_already_included_eV": -0.16}}, {"line": "C 1s", "atom": "C8", "which_is": "C in C6H15O3Si, bonded to 3 H and C", "atoms_like_it_with_itself": 3, "bond_lengths_ang": {"H": [1.09, 1.09, 1.09], "C": [1.51]}, "height_over_the_clean_face's_outermost_heavy_atom_ang": 4.0, "doubt": "With a hole in every cell the work function is under 2 eV, so the species probably draws too many electrons. In one such test, putting the holes twice as far apart cut those by 30%, and the line by 0.11 eV. The hole draws much of an electron from the slab, although it lies over 4 Å above the surface. That state may be weak in a spectrum, whose main line would then lie higher.", "binding_energy_eV": {"r²SCAN": 285.71, "RPBE": 285.73, "PBEsol": 285.65}, "shifts": [{"from": "free Si(OEt)4's C bonded to 3 H and C", "eV": {"r²SCAN": 0.38, "RPBE": 0.25, "PBEsol": 0.36}, "initial-state_part_in_r²SCAN_eV": 1.31, "final-state_part_in_r²SCAN_eV": -0.93}], "in_r²SCAN": {"bader_charge_without_and_with_the_hole_e": [0.01, -1.14], "species'_gain_of_bader_electrons_with_the_hole": 0.42, "range_of_the_like_atoms'_initial-state_shifts_from_this_one_eV": [-0.18, 0.16], "correction_for_the_hole's_images_already_included_eV": -0.22}}, {"line": "Mo 3d5/2", "atom": "Mo9", "which_is": "surface Mo bonded to 10 Mo, and to O of the species", "atoms_like_it_with_itself": 1, "bond_lengths_ang": {"Mo": "2.52 to 3.24", "species O": [2.35]}, "height_over_the_clean_face's_outermost_heavy_atom_ang": -1.2, "binding_energy_eV": {"r²SCAN": 227.82, "RPBE": 227.79, "PBEsol": 227.81}, "shifts": [{"from": "the substrate's own line", "eV": {"r²SCAN": -0.08, "RPBE": -0.1, "PBEsol": -0.09}, "initial-state_part_in_r²SCAN_eV": 0.04, "final-state_part_in_r²SCAN_eV": -0.12}], "in_r²SCAN": {"bader_charge_without_and_with_the_hole_e": [0.24, -0.18], "correction_for_the_hole's_images_already_included_eV": 0.0}}, {"line": "O 1s", "atom": "O10", "which_is": "surface O bonded to 2 Mo, and to Si of the species", "atoms_like_it_with_itself": 1, "bond_lengths_ang": {"Mo": [2.12, 2.13], "species Si": [1.62]}, "height_over_the_clean_face's_outermost_heavy_atom_ang": 0.5, "binding_energy_eV": {"r²SCAN": 531.22, "RPBE": 531.2, "PBEsol": 531.4}, "in_r²SCAN": {"bader_charge_without_and_with_the_hole_e": [-1.44, -0.89], "correction_for_the_hole's_images_already_included_eV": -0.02}}, {"line": "Mo 3d5/2", "atom": "Mo11", "which_is": "surface Mo bonded to 2 O and 10 Mo, and to O of the species", "atoms_like_it_with_itself": 1, "bond_lengths_ang": {"O": [2.03, 2.13], "Mo": "2.69 to 3.24", "species O": [2.22]}, "height_over_the_clean_face's_outermost_heavy_atom_ang": -1.1, "binding_energy_eV": {"r²SCAN": 228.4, "RPBE": 228.35, "PBEsol": 228.36}, "shifts": [{"from": "the substrate's own line", "eV": {"r²SCAN": 0.5, "RPBE": 0.46, "PBEsol": 0.46}, "initial-state_part_in_r²SCAN_eV": 0.64, "final-state_part_in_r²SCAN_eV": -0.14}], "in_r²SCAN": {"bader_charge_without_and_with_the_hole_e": [0.72, 0.28], "correction_for_the_hole's_images_already_included_eV": 0.0}}, {"line": "Mo 3d5/2", "atom": "Mo12", "which_is": "surface Mo bonded to O and 10 Mo, and to O of the species", "atoms_like_it_with_itself": 2, "bond_lengths_ang": {"O": [2.04], "Mo": "2.59 to 3.14", "species O": [2.11]}, "height_over_the_clean_face's_outermost_heavy_atom_ang": -1.2, "binding_energy_eV": {"r²SCAN": 228.16, "RPBE": 228.13, "PBEsol": 228.13}, "shifts": [{"from": "the substrate's own line", "eV": {"r²SCAN": 0.27, "RPBE": 0.23, "PBEsol": 0.23}, "initial-state_part_in_r²SCAN_eV": 0.37, "final-state_part_in_r²SCAN_eV": -0.1}], "in_r²SCAN": {"bader_charge_without_and_with_the_hole_e": [0.61, 0.17], "correction_for_the_hole's_images_already_included_eV": 0.0}}], "agreement_of_the_functionals": {"shifts_whose_sign_they_agree_on": 8, "shifts_whose_sign_they_disagree_on": 0, "other_shifts_within_0.1_eV_of_zero_in_one_or_more": 3, "their_mean_span": "0.10 eV, or 29% of the shifts' mean size"}, "clean_face's_top_atoms'_binding_energies_in_r²SCAN_eV": ["O bonded to 3 Mo, 0.0 Å deep: 530.12", "Mo bonded to 2 O and 10 Mo, 1.1 Å deep: 228.29", "Mo bonded to O and 10 Mo, 1.2 Å deep: 228.05", "Mo bonded to 14 Mo, 3.4 Å deep: 228.01"], "structure": {"about": "In Å, with z along the outward normal. The atoms with lines are numbered, and the rest of the species and the slab's nearest atoms follow.", "cell_ang": [[10.891, 0.0, 0.0], [-3.63, 10.268, 0.0], [0.0, 0.0, 23.0]], "atoms": ["Si1 0.00 0.00 0.00", "O2 2.16 2.90 -1.61", "C3 2.35 2.96 -0.16", "O4 -1.22 -0.93 -0.68", "O5 0.90 -0.85 1.02", "C6 1.43 3.98 0.45", "C7 2.26 -1.30 0.89", "C8 -2.42 2.12 2.18", "Mo9 -1.33 -0.68 -3.01", "O10 0.85 0.45 -1.30", "Mo11 0.69 1.85 -2.91", "Mo12 3.38 1.89 -3.00", "C -3.01 -1.50 0.90", "C -1.82 -1.99 0.12", "H -3.75 -1.05 0.24", "H -2.71 -0.78 1.66", "H -3.48 -2.35 1.40", "H -2.11 -2.77 -0.59", "H -1.04 -2.40 0.77", "C 2.35 -2.79 1.12", "H 3.39 -3.11 1.04", "H 1.98 -3.04 2.12", "H 1.77 -3.33 0.37", "H 2.85 -0.75 1.63", "H 2.64 -1.04 -0.10", "H 1.65 4.98 0.07", "H 0.38 3.75 0.25", "H 1.57 3.99 1.53", "H 3.40 3.20 -0.01", "H 2.15 1.95 0.22", "C -1.90 1.86 0.78", "O -0.63 1.20 0.86", "H -1.71 2.75 2.73", "H -3.37 2.65 2.12", "H -2.57 1.20 2.73", "H -2.60 1.25 0.20", "H -1.76 2.80 0.24", "O -0.73 2.83 -1.83", "O 4.82 2.73 -1.82", "Mo 1.63 -0.68 -2.92", "Mo 2.33 4.56 -2.99", "Mo -3.84 -0.78 -2.99", "O 1.02 -2.33 -1.83", "O -4.40 -2.41 -1.86", "Mo 4.17 -0.57 -3.02", "Mo -2.96 -3.37 -2.99", "Mo 4.30 3.15 -5.15", "Mo -2.05 -1.98 -5.22", "Mo -2.07 1.90 -3.04", "Mo -0.23 0.56 -5.16", "O -1.67 5.37 -1.83", "Mo 2.47 0.59 -5.21", "Mo -0.34 -3.23 -3.03", "Mo -0.28 4.44 -3.00", "Mo 1.58 3.16 -5.20", "Mo 6.18 1.81 -2.98", "O -3.40 -4.95 -1.80", "O -5.22 0.16 -1.84", "Mo -2.96 0.58 -5.25", "Mo 5.24 4.38 -2.96", "Mo 5.22 0.58 -5.18"]}, "run_times": ["the ground state of a slab in VASP, in PBEsol and then RPBE and then r²SCAN (105 atoms): 4,444 s on 16 vCPUs (AMD EPYC).", "a core hole of a slab in VASP, in PBEsol and then RPBE and then r²SCAN, 12 runs (105 atoms): 2,369 to 5,825 s each on 16 vCPUs (AMD EPYC, Intel Xeon)."]}